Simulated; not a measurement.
{"formula": "Ca3Al2O6", "space_group": "I4/mmm", "property": "point defect", "of": {"defect": "F on O's site", "site": ["O", "8g", 0, 0.5, 0.0832]}, "method": {"name": "HSE06 supercell at one k-point, with the atoms held where r²SCAN left them after a search in PBEsol, and corrected for its size", "program": "VASP 6.6.1, with our DFT code for the band gap and the permittivities, and pydefect 0.10.1 for the correction"}, "notes": ["Charges from +1 to −1 were calculated, in a supercell of 99 atoms whose images lie 11.0 Å apart. There, at one mean-value k-point, away from Γ, VASP relaxed eleven defect structures with PBEsol, and then, with r²SCAN, the best at each charge that the defect held. A relaxation stops, often at its first step in the second functional, once it is predicted to gain under 4 meV more in the first or 8 meV in the second, and that gain is counted. One that runs out of steps may have up to 50 meV left. The size correction (after Kumagai and Oba) uses a static permittivity of 12.1 to 17.3 by axis. Of two sites it is on the one that is lowest at a charge of +1, by 0.09 eV in PBEsol. Its other charges were started only there, and on another site its levels may differ.", "Only the nearest neighbours are listed, so longer bonds may be left out.", "The remaining notes are on the crystal's structure and ground state.", "The gap in r²SCAN is typically 20 to 30% too narrow, by our tests."], "caution": "Some of these results are doubtful; see the notes after them.", "values": {"host_band_gap_eV": 4.21, "stable_charges": [1, 0, -1], "transition_levels": [{"charges": "+1/0", "above_valence_band_eV": 3.65, "below_conduction_band_eV": 0.56}, {"charges": "0/-1", "above_valence_band_eV": 3.96, "below_conduction_band_eV": 0.24}]}, "structure": {"cell": {"a": 3.655, "c": 18.892}, "sites": [["Ca", "2a", 0, 0, 0], ["Ca", "4e", 0, 0, 0.1829], ["Al", "4e", 0, 0, 0.3975], ["O", "4e", 0, 0, 0.3031], ["O", "8g", 0, 0.5, 0.0832]], "relaxed_in": "r²SCAN", "starting_structure": "a calculated one from the Open Quantum Materials Database"}, "ground_state": {"method": "r²SCAN", "program": "our DFT code", "energy_above_hull_meV_per_atom": 42, "magnetic_order": "none"}, "notes_on_the_results": {"notes": ["VASP then ran HSE06 on three of the defect's structures and on the perfect cell, with the atoms held. Those are the states that were stable in r²SCAN or might become so, and the hybrid hasn't tested any other charge. The valence-band top is the perfect cell's highest level, moved by r²SCAN's step from its k-point to the true top, and the gap of 4.2 eV is HSE06's by our DFT code.", "As the Fermi level rises through the gap, the defect's charge goes from +1 to 0, then −1. (+1/0) lies 3.65 eV above the valence-band top and 0.56 eV below the conduction-band bottom. (0/−1) lies 3.96 eV above the valence-band top and 0.24 eV below the conduction-band bottom.", "Counting from the valence-band top, the study from r²SCAN's energies, in the same gap, has (+1/0) at 3.60 eV; (0/−1) at 3.97 eV.", "At a charge of +1, it has 2 Al at 1.98 Å and 4 Ca at 2.48 to 2.71 Å, where O had 2 Al at 1.86 Å and 4 Ca at 2.41 to 2.62 Å. At a charge of 0, with one unpaired electron, it has 2 Al at 1.97 to 2.01 Å and 4 Ca at 2.46 to 2.72 Å, where O had 2 Al at 1.86 Å and 4 Ca at 2.41 to 2.62 Å. At a charge of −1, it has 2 Al at 1.89 to 2.02 Å and 4 Ca at 2.47 to 2.60 Å, where O had 2 Al at 1.86 Å and 4 Ca at 2.41 to 2.62 Å.", "HSE06 often makes so wide a gap too narrow, by a few tenths of an eV or, in the widest, by over 2 eV, so levels may lie further from one edge or both than is given, and one just inside the true gap may be missed."], "on_the_method": {"known_error": "Twenty donors' levels were 0.13 eV from measured ones on average, but the eight deeper than 0.1 eV were 0.3 off and the worst 1.2."}}, "run_times": {"this_property": ["Our DFT code, r²SCAN single point (11 atoms, 100 k-points): 6 s on 4 vCPUs (Intel Xeon Platinum 8488C).", "Our DFT code, HSE06 single point with band energies (11 atoms, 49 k-points, bands at 1 k-point): 10 s on 16 vCPUs (AMD EPYC).", "Our DFT code, r²SCAN single point with band energies (11 atoms, 144 k-points, bands at 4 k-points): 5 s on 4 vCPUs (Intel Xeon 6975P-C).", "Our DFT code, r²SCAN DFPT Γ-point phonons, permittivity and Born charges with their ground state (11 atoms, 100 k-points, further k-points of its own for the field's response): 15 s on 16 vCPUs (AMD EPYC).", "pydefect, finite-size charge corrections, 14 runs: 2 to 3 s each on 4 vCPUs, summing to 30 s.", "Its runs, timed or not, include those on the perfect crystal, and the semilocal search for the defect's structures."]}}